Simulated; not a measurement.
{"formula": "Ca2Y2In3", "space_group": "R-3m", "property": "orbital make-up of the electronic states", "method": {"name": "r²SCAN, with Löwdin's projections of the states", "program": "our DFT code", "known_error": "In our tests on 61 crystals, our DFT code and VASP agreed within 0.05 eV on a centre and 1 point on a share nine times in ten, but another choice of orbitals often changes a share by 10 to 60% of itself, and typically moves a centre by 0.1 eV, or by 0.3 for an early metal's d and 0.7 for a metal's p."}, "notes": ["Our DFT code projects the states on free atoms' orbitals, made orthogonal by Löwdin's method, and our own script averages over energy, so counts and shares are approximate.", "A shell's centre is the mean energy of the middle 80% of its filled states, over all its element's atoms, and its marks are the means around their 10% and 90% points. Its count includes its share of the bonds, so a formally empty shell has one too.", "Energies are from the Fermi level, and states are counted down to −17 eV. A shell may have gaps between its marks, so its centre is a mean and needn't be a level. Weight in a distant band can pull a mark far out, and the centre too.", "Densities of states are of both spins, and are converged to about 5%, except beside narrow peaks and in dips. Those at the Fermi level are averaged over about 0.1 eV, so beside a steep edge they take in its tail.", "The rest of the states lies in shells that aren't named, such as most elements' outer s, or in no orbital, as between the atoms. Most metals' empty p shells aren't projected on, so their neighbours' counts and shares take in part of that weight.", "The empty d shell of Ca is projected on for the shares, and not for the counts.", "The d shells of Ca and Y are wide enough to take in part of the neighbours' states, so their weight in the filled states and at the Fermi level can be too high.", "These states are calculated without spin–orbit coupling, which would split In 5p."], "values": {"filled_shells": {"Y 4d": {"electrons_per_atom": 2.0, "centre_eV": -1.87, "lower_mark_eV": -5.5, "upper_mark_eV": -0.2}, "In 5s": {"electrons_per_atom": 1.3, "centre_eV": -5.59, "lower_mark_eV": -7.0, "upper_mark_eV": -2.8}, "In 5p": {"electrons_per_atom": 2.7, "centre_eV": -1.66, "lower_mark_eV": -4.1, "upper_mark_eV": -0.5}}, "states_at_the_fermi_level_per_eV_per_atom": 0.69, "mean_states_per_eV_per_atom_in_ranges_from_the_fermi_level": {"−1.5 to 0 eV": 0.62, "−0.3 to 0 eV": 0.62, "0 to 0.3 eV": 0.61, "0 to 1.5 eV": 0.81}, "shares_at_the_fermi_level_percent": {"Y 4d": 44, "In 5p": 28, "Ca 3d": 19, "In 5s": 2, "the rest": 6}, "states_at_the_fermi_level_per_eV_per_atom_of_its_element": {"Ca 3d": 0.46, "Y 4d": 1.07, "In 5s": 0.035, "In 5p": 0.46}}, "structure": {"cell": {"a": 5.254, "c": 26.722}, "sites": [["Ca", "6c", 0, 0, 0.1286], ["Y", "6c", 0, 0, 0.3777], ["In", "3a", 0, 0, 0], ["In", "6c", 0, 0, 0.2516]], "relaxed_in": "r²SCAN", "starting_structure": "a calculated one from the Alexandria database"}, "ground_state": {"method": "r²SCAN", "program": "our DFT code", "energy_above_hull_meV_per_atom": 95, "magnetic_order": "none"}, "notes_on_the_results": {"notes": ["Within 1.5 eV of the Fermi level the density of states, per eV and atom and averaged over about 0.1 eV, is highest (1.28) at +0.95 eV. Within 1.5 eV of the Fermi level it is lowest (0.30) at −1.10 eV."]}, "run_times": {"this_property": ["Our DFT code, r²SCAN single point with density of states, 2 runs (7 atoms, 8×8×8 k-mesh, 15×15×15 k-mesh for the density of states): 43 to 46 s each on 16 vCPUs (Intel Xeon).", "Of these, the runs added for the analysis of the shells (methods run: r²SCAN) used 12 vCPU-minutes.", "Of these, the runs added for the analysis of the Fermi level (methods run: r²SCAN) used 11 vCPU-minutes.", "A calculation may also rest on runs that weren't added for it."]}}